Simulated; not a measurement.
{"formula": "HgCr2Se4", "space_group": "Fd-3m", "property": "sound speeds, the Debye temperature, and rough estimates of the thermal conductivity", "method": {"name": "Christoffel's equation for sound, starting from the crystal as relaxed in r²SCAN+rVV10", "program": "dft", "run_in": "r²SCAN+rVV10", "by_quantity": ["Debye temperature, longitudinal speed of sound, transverse speed of sound: r²SCAN+rVV10, from the elastic constants"], "in_general": "The elastic constants, from strained cells in the ground state's own method, give the speeds and the Debye temperature. Cahill's model gives the conductivity of a glass, and Slack's formula a rough one for the crystal, with no scattering calculated and the anharmonicity guessed from Poisson's ratio. In our test on 51 measured crystals, with r²SCAN's elastic constants, Slack's was typically off by a factor of 2.6, either way. The ground state's own program gives the stresses. Our own scripts fit the elastic constants to them, and apply the published formulas.", "caveats": ["The ground state's runs didn't search the filling of the open d or f shell, so a state of lower energy, perhaps with a gap, may have been missed."]}, "values": {"longitudinal_sound_speed_of_a_polycrystal_in_km/s": 4.11, "shear_sound_speed_of_a_polycrystal_in_km/s": 2.01, "Debye_mean_of_the_sound_speeds_in_km/s": 2.23, "highest_sound_speed_in_any_direction_in_km/s": 4.35, "lowest_sound_speed_in_any_direction_in_km/s": 1.58, "acoustic_impedance_of_a_polycrystal_in_MRayl": 27.1, "Debye_temperature_from_the_elastic_constants_in_K": 236, "least_lattice_thermal_conductivity_at_300_K_by_Cahill's_model_in_W/(m_K)": 0.54, "lattice_thermal_conductivity_at_300_K_by_Slack's_formula_in_W/(m_K)": null}, "structure": {"origin_choice": 2, "cell": {"a": 10.775}, "sites": [["Hg", "8a", 0.125, 0.125, 0.125], ["Cr", "16d", 0.5, 0.5, 0.5], ["Se", "32e", 0.2651, 0.2651, 0.2651]], "relaxed_in": "r²SCAN+rVV10", "starting_structure": "a calculated one from the Materials Project"}, "notes_on_the_results": {"notes": ["Sound, from the elastic constants by the DFT code's r²SCAN+rVV10: in a polycrystal 4.11 km/s lengthwise and 2.01 in shear, from a bulk modulus of 76.0 GPa, a shear modulus of 26.5 GPa and a density of 6.59 g/cm³. Its acoustic impedance is 27.1 MRayl.", "The three waves' speeds in km/s are 3.86, 2.35 and 2.35 along a. Over all directions they range from 1.58 to 4.35.", "Debye temperature: 236 K, from a mean speed of 2.23 km/s, which is over the single crystal's directions and weights the slowest waves most.", "Cahill's model gives 0.54 W/(m K) at 300 K for the conductivity that its lattice would have as a glass, which is roughly the least that it could have.", "In r²SCAN+rVV10 it is a metal, whose electrons carry and scatter heat, so Slack's estimate is left out."]}, "run_times": {"this_calculation": ["r²SCAN+rVV10 relaxation in a fixed cell for the elastic constants, 3 runs (14 atoms, 9×9×9 k-mesh, spin-polarised): from 35 s (1 step) to 8.6 min (4 steps) on 16 vCPUs, summing to 18 min."]}}